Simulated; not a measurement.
{"series": "Wet etching by HF, with 2 further water molecules: Si–SiH₃, with OH or SiH₃ on the centre", "what_changes": "the number of SiH₃ groups on the centre", "about": "These values are gathered from the members' own records, and the series may have further members that aren't given here. A pair of members is compared in the methods that have both. The methods disagree on it if two put it in opposite orders, each by more than any stated margin, and it's otherwise too close to tell if one is within that margin. Signs are counted likewise. A percentage is null where the mean size is within the margin. Agreement between methods doesn't show that they're right.", "quantities": [{"quantity": "the free-energy barrier at 25 °C, in kJ/mol, as the largest rise from the separate reactants, their complex or an intermediate", "methods_and_checks": ["Each cluster is a free molecule, whose name gives the bond that breaks after a dash, or as atoms 1 and 2 of its SMILES, and one step's rate isn't a film's etch rate. The functionals' values are def2-TZVPD single points by PySCF 2.15.1, in SMD water unless another continuum is named, on B3LYP-D4's structures, which a learned potential proposed, and with B3LYP-D4's vibrations. Any CCSD(T) is Psi4 1.11's DLPNO, with MP2's correction to the basis limit and ωB97M-V's solvation. The separate reactants are the cluster alone, and the etchant with its waters, each at 1 mol/L but for water, which is pure. Every method's barrier is along the path whose top is the lowest found by ωB97M-V, though it may start from a minimum beside that path, and every method's highest free energy is on that same path, which needn't be the lowest by the other methods. These calculations missed their check against measurements. ωB97M-V's barriers are 13 kJ/mol (17%) off on average for molecules in water, and order 49 of 53 clearly different pairs rightly, but its differences are about as far off as the measured ones are large. Against films' etch rates it's 27 kJ/mol (30%) off for Si, Ge and their compounds, and 44 (54%) too low for metals' oxides. It orders only 24 of 35 clear pairs of films rightly, and wrongly makes nitride faster than silica in dilute HF, and Ge slower than Si in H₂O₂."], "members": [{"member": "Si(OH)₃–SiH₃", "note": "Associative.", "ωB97M-V": 83.1, "PBE0-D3(BJ)": 85.4, "r²SCAN-D4": 77.2, "LC-ωPBE-D3(BJ)": 105.2, "CCSD(T)": 95.5, "ωB97M-V in C-PCM": 96.6}, {"member": "Si(SiH₃)(OH)₂–SiH₃", "note": "Associative.", "ωB97M-V": 78.7, "PBE0-D3(BJ)": 82.4, "r²SCAN-D4": 73.2, "LC-ωPBE-D3(BJ)": 99.7, "CCSD(T)": 92.5, "ωB97M-V in C-PCM": 92.1}, {"member": "Si(SiH₃)₂(OH)–SiH₃", "note": "Associative.", "ωB97M-V": 105.9, "PBE0-D3(BJ)": 109.2, "r²SCAN-D4": 102.8, "LC-ωPBE-D3(BJ)": 124.7, "CCSD(T)": 121.1, "ωB97M-V in C-PCM": 120.6}], "agreement": {"margin": 4.0, "all methods": {"on_each_member's_sign": {"agree": 3, "disagree": 0}, "on_each_pair's_order": {"agree": 2, "disagree": 0, "too_close_to_tell": 1}}, "PBE0-D3(BJ) against ωB97M-V": {"on_each_member's_sign": {"agree": 3, "disagree": 0}, "on_each_pair's_order": {"agree": 2, "disagree": 0, "too_close_to_tell": 1}, "mean_difference": 3.1, "mean_absolute_difference_as_percent_of_the_mean_size": 3.5, "mean_absolute_difference_in_changes_between_members_as_percent_of_their_mean_size": 5.1}, "r²SCAN-D4 against ωB97M-V": {"on_each_member's_sign": {"agree": 3, "disagree": 0}, "on_each_pair's_order": {"agree": 2, "disagree": 0, "too_close_to_tell": 1}, "mean_difference": -4.83, "mean_absolute_difference_as_percent_of_the_mean_size": 5.4, "mean_absolute_difference_in_changes_between_members_as_percent_of_their_mean_size": 10.3}, "LC-ωPBE-D3(BJ) against ωB97M-V": {"on_each_member's_sign": {"agree": 3, "disagree": 0}, "on_each_pair's_order": {"agree": 3, "disagree": 0}, "mean_difference": 20.6, "mean_absolute_difference_as_percent_of_the_mean_size": 23.1, "mean_absolute_difference_in_changes_between_members_as_percent_of_their_mean_size": 12.1}, "CCSD(T) against ωB97M-V": {"on_each_member's_sign": {"agree": 3, "disagree": 0}, "on_each_pair's_order": {"agree": 2, "disagree": 0, "too_close_to_tell": 1}, "mean_difference": 13.8, "mean_absolute_difference_as_percent_of_the_mean_size": 15.5, "mean_absolute_difference_in_changes_between_members_as_percent_of_their_mean_size": 10.3}, "ωB97M-V in C-PCM against ωB97M-V": {"on_each_member's_sign": {"agree": 3, "disagree": 0}, "on_each_pair's_order": {"agree": 3, "disagree": 0}, "mean_difference": 13.9, "mean_absolute_difference_as_percent_of_the_mean_size": 15.5, "mean_absolute_difference_in_changes_between_members_as_percent_of_their_mean_size": 4.8}}}, {"quantity": "the path's highest free energy above the separate reactants at 25 °C, in kJ/mol", "methods_and_checks": ["Each cluster is a free molecule, whose name gives the bond that breaks after a dash, or as atoms 1 and 2 of its SMILES, and one step's rate isn't a film's etch rate. The functionals' values are def2-TZVPD single points by PySCF 2.15.1, in SMD water unless another continuum is named, on B3LYP-D4's structures, which a learned potential proposed, and with B3LYP-D4's vibrations. Any CCSD(T) is Psi4 1.11's DLPNO, with MP2's correction to the basis limit and ωB97M-V's solvation. The separate reactants are the cluster alone, and the etchant with its waters, each at 1 mol/L but for water, which is pure. Every method's barrier is along the path whose top is the lowest found by ωB97M-V, though it may start from a minimum beside that path, and every method's highest free energy is on that same path, which needn't be the lowest by the other methods. These calculations missed their check against measurements. ωB97M-V's barriers are 13 kJ/mol (17%) off on average for molecules in water, and order 49 of 53 clearly different pairs rightly, but its differences are about as far off as the measured ones are large. Against films' etch rates it's 27 kJ/mol (30%) off for Si, Ge and their compounds, and 44 (54%) too low for metals' oxides. It orders only 24 of 35 clear pairs of films rightly, and wrongly makes nitride faster than silica in dilute HF, and Ge slower than Si in H₂O₂."], "members": [{"member": "Si(OH)₃–SiH₃", "ωB97M-V": 83.1, "PBE0-D3(BJ)": 85.4, "r²SCAN-D4": 77.2, "LC-ωPBE-D3(BJ)": 105.2, "CCSD(T)": 95.5, "ωB97M-V in C-PCM": 96.6}, {"member": "Si(SiH₃)(OH)₂–SiH₃", "ωB97M-V": 78.7, "PBE0-D3(BJ)": 82.4, "r²SCAN-D4": 73.2, "LC-ωPBE-D3(BJ)": 99.7, "CCSD(T)": 92.5, "ωB97M-V in C-PCM": 92.1}, {"member": "Si(SiH₃)₂(OH)–SiH₃", "ωB97M-V": 105.9, "PBE0-D3(BJ)": 109.2, "r²SCAN-D4": 102.8, "LC-ωPBE-D3(BJ)": 124.7, "CCSD(T)": 121.1, "ωB97M-V in C-PCM": 120.6}], "agreement": {"margin": 4.0, "all methods": {"on_each_member's_sign": {"agree": 3, "disagree": 0}, "on_each_pair's_order": {"agree": 2, "disagree": 0, "too_close_to_tell": 1}}, "PBE0-D3(BJ) against ωB97M-V": {"on_each_member's_sign": {"agree": 3, "disagree": 0}, "on_each_pair's_order": {"agree": 2, "disagree": 0, "too_close_to_tell": 1}, "mean_difference": 3.1, "mean_absolute_difference_as_percent_of_the_mean_size": 3.5, "mean_absolute_difference_in_changes_between_members_as_percent_of_their_mean_size": 5.1}, "r²SCAN-D4 against ωB97M-V": {"on_each_member's_sign": {"agree": 3, "disagree": 0}, "on_each_pair's_order": {"agree": 2, "disagree": 0, "too_close_to_tell": 1}, "mean_difference": -4.83, "mean_absolute_difference_as_percent_of_the_mean_size": 5.4, "mean_absolute_difference_in_changes_between_members_as_percent_of_their_mean_size": 10.3}, "LC-ωPBE-D3(BJ) against ωB97M-V": {"on_each_member's_sign": {"agree": 3, "disagree": 0}, "on_each_pair's_order": {"agree": 3, "disagree": 0}, "mean_difference": 20.6, "mean_absolute_difference_as_percent_of_the_mean_size": 23.1, "mean_absolute_difference_in_changes_between_members_as_percent_of_their_mean_size": 12.1}, "CCSD(T) against ωB97M-V": {"on_each_member's_sign": {"agree": 3, "disagree": 0}, "on_each_pair's_order": {"agree": 2, "disagree": 0, "too_close_to_tell": 1}, "mean_difference": 13.8, "mean_absolute_difference_as_percent_of_the_mean_size": 15.5, "mean_absolute_difference_in_changes_between_members_as_percent_of_their_mean_size": 10.3}, "ωB97M-V in C-PCM against ωB97M-V": {"on_each_member's_sign": {"agree": 3, "disagree": 0}, "on_each_pair's_order": {"agree": 3, "disagree": 0}, "mean_difference": 13.9, "mean_absolute_difference_as_percent_of_the_mean_size": 15.5, "mean_absolute_difference_in_changes_between_members_as_percent_of_their_mean_size": 4.8}}}, {"quantity": "the free energy of the whole reaction with the neutral reagent, between separate molecules with no explicit water at 25 °C, in kJ/mol", "methods_and_checks": ["Each cluster is a free molecule, whose name gives the bond that breaks after a dash, or as atoms 1 and 2 of its SMILES, and one step's rate isn't a film's etch rate. The functionals' values are def2-TZVPD single points by PySCF 2.15.1, in SMD water unless another continuum is named, on B3LYP-D4's structures, which a learned potential proposed, and with B3LYP-D4's vibrations. Any CCSD(T) is Psi4 1.11's DLPNO, with MP2's correction to the basis limit and ωB97M-V's solvation. The separate reactants are the cluster alone, and the etchant with its waters, each at 1 mol/L but for water, which is pure.", "Against eight measured equilibria, ωB97M-V's net reactions are 28 kJ/mol (109%) too favourable for the four in which HF replaces a borate's OH, and 6 (47%) off on average for the rest.", "Against the NBS tables (Wagman et al., J. Phys. Chem. Ref. Data 11, Suppl. 2, 1982), ωB97M-V in SMD hydrates a lone HF 14 kJ/mol (43%) too weakly, and a water 4 kJ/mol (16%) too strongly, which by itself makes the side with HF too high."], "members": [{"member": "Si(OH)₃–SiH₃", "ωB97M-V": -163.8, "PBE0-D3(BJ)": -142.8, "r²SCAN-D4": -160.7, "LC-ωPBE-D3(BJ)": -148.9, "CCSD(T)": -160.9, "ωB97M-V in C-PCM": -165.5}, {"member": "Si(SiH₃)(OH)₂–SiH₃", "ωB97M-V": -163.4, "PBE0-D3(BJ)": -140.1, "r²SCAN-D4": -158.7, "LC-ωPBE-D3(BJ)": -147.7, "CCSD(T)": -158.3, "ωB97M-V in C-PCM": -165.0}, {"member": "Si(SiH₃)₂(OH)–SiH₃", "ωB97M-V": -133.3, "PBE0-D3(BJ)": -108.3, "r²SCAN-D4": -126.1, "LC-ωPBE-D3(BJ)": -116.9, "CCSD(T)": -126.3, "ωB97M-V in C-PCM": -134.7}], "agreement": {"margin": 4.0, "all methods": {"on_each_member's_sign": {"agree": 3, "disagree": 0}, "on_each_pair's_order": {"agree": 2, "disagree": 0, "too_close_to_tell": 1}}, "PBE0-D3(BJ) against ωB97M-V": {"on_each_member's_sign": {"agree": 3, "disagree": 0}, "on_each_pair's_order": {"agree": 2, "disagree": 0, "too_close_to_tell": 1}, "mean_difference": 23.1, "mean_absolute_difference_as_percent_of_the_mean_size": 15.0, "mean_absolute_difference_in_changes_between_members_as_percent_of_their_mean_size": 13.1}, "r²SCAN-D4 against ωB97M-V": {"on_each_member's_sign": {"agree": 3, "disagree": 0}, "on_each_pair's_order": {"agree": 2, "disagree": 0, "too_close_to_tell": 1}, "mean_difference": 5.0, "mean_absolute_difference_as_percent_of_the_mean_size": 3.3, "mean_absolute_difference_in_changes_between_members_as_percent_of_their_mean_size": 13.4}, "LC-ωPBE-D3(BJ) against ωB97M-V": {"on_each_member's_sign": {"agree": 3, "disagree": 0}, "on_each_pair's_order": {"agree": 2, "disagree": 0, "too_close_to_tell": 1}, "mean_difference": 15.7, "mean_absolute_difference_as_percent_of_the_mean_size": 10.2, "mean_absolute_difference_in_changes_between_members_as_percent_of_their_mean_size": 4.9}, "CCSD(T) against ωB97M-V": {"on_each_member's_sign": {"agree": 3, "disagree": 0}, "on_each_pair's_order": {"agree": 2, "disagree": 0, "too_close_to_tell": 1}, "mean_difference": 5.0, "mean_absolute_difference_as_percent_of_the_mean_size": 3.3, "mean_absolute_difference_in_changes_between_members_as_percent_of_their_mean_size": 13.4}, "ωB97M-V in C-PCM against ωB97M-V": {"on_each_member's_sign": {"agree": 3, "disagree": 0}, "on_each_pair's_order": {"agree": 2, "disagree": 0, "too_close_to_tell": 1}, "mean_difference": -1.57, "mean_absolute_difference_as_percent_of_the_mean_size": 1.0, "mean_absolute_difference_in_changes_between_members_as_percent_of_their_mean_size": 1.0}}}]}